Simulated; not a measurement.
{"formula": "Sr2Cu2HfS5", "space_group": "C2/m", "property": "band gap", "method": {"name": "HSE06, without phonons or spin–orbit coupling, but for the values that name the coupling", "program": "dft", "known_error": "In our tests on nine compounds of Cu with an early transition metal, HSE06 was usually too wide, by 0.3 eV on average, and in two such oxides of Ag it was within 0.25."}, "notes": ["The change that spin–orbit coupling makes to the gap is from HSE06 made self-consistent with it.", "Coordinates of k are in the reciprocal axes of the conventional cell."], "structure": {"cell": {"a": 13.05, "b": 3.863, "c": 9.147, "beta": 116.62}, "sites": [["Sr", "4i", 0.1737, 0, 0.7039], ["Cu", "4i", 0.4434, 0, 0.7055], ["Hf", "2a", 0, 0, 0], ["S", "2d", 0, 0.5, 0.5], ["S", "4i", 0.1532, 0, 0.2974], ["S", "4i", 0.3863, 0, 0.0558]], "relaxed_in": "r²SCAN", "starting_structure": "a calculated one, made by putting other elements into a structure from the Materials Project or the Crystallography Open Database and relaxing it with the learned potential PET-OMat"}, "values": {"band_gap_eV": 1.06, "gap_type": "indirect", "valence_top_at": "Γ", "conduction_bottom_at": "zone-boundary point k = (1, 0, 0)", "least_direct_gap_eV": 1.33, "least_direct_gap_at": "zone-boundary point k = (1, 0, 0)", "band_gap_with_spin_orbit_eV": 1.06, "least_direct_gap_with_spin_orbit_eV": 1.33}, "ground_state": {"method": "r²SCAN", "program": "dft", "energy_above_hull_meV_per_atom": 0, "band_gap_eV": 0.4, "band_gap_with_spin_orbit_eV": 0.4, "magnetic_order": "none"}, "run_times": {"this_property": ["HSE06 single point with band energies (10 atoms, 81 k-points, bands at 6 k-points): 29 s on 16 vCPUs (AMD EPYC).", "HSE06 single point (10 atoms, 24 k-points): 12 s on 16 vCPUs (AMD EPYC).", "HSE06+SOC single point (10 atoms, 24 k-points): 77 s on 16 vCPUs (AMD EPYC).", "Together these used 31 vCPU-minutes."]}}